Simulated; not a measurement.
{"formula": "CsF", "space_group": "Fm-3m", "property": "the elastic constants, and the bulk, shear and Young's moduli", "method": {"name": "small strains, starting from the crystal as relaxed in vdW-DF2", "program": "VASP 6.6.1", "run_in": "vdW-DF2", "as_run": ["VASP strained the relaxed crystal, in vdW-DF2."], "in_general": "The cell is strained slightly along each independent direction, its atoms are relaxed, and the elastic constants are read from the stresses, in the ground state's own method and magnetic order. The moduli are Hill's means for a dense polycrystal at 0 K. They say how a perfect crystal gives at first, and nothing of when it yields or breaks. Our DFT code, VASP or ABINIT gives the forces and stresses, and our own scripts fit the constants to them. Outside our DFT code they also relax the atoms, and they correct VASP's stress for its cutoff."}, "notes": ["VASP strained the relaxed crystal, in vdW-DF2."], "values": {"bulk_modulus_in_GPa": 25, "shear_modulus_in_GPa": 11, "Young's_modulus_in_GPa": 28}, "structure": {"cell": {"a": 6.127}, "sites": [["Cs", "4a", 0, 0, 0], ["F", "4b", 0.5, 0.5, 0.5]], "relaxed_in": "vdW-DF2", "starting_structure": "a measured one from the Crystallography Open Database"}, "notes_on_the_results": {"notes": ["Elastic constants in GPa (atoms relaxed under strains of about 1%): C₁₁ = 49.3, C₁₂ = 12.2, C₄₄ = 7.2.", "A polycrystal, by Hill's mean: bulk modulus 24.5 GPa, shear modulus 10.6 GPa, Young's modulus 27.9 GPa, Poisson's ratio 0.31."]}, "run_times": {"this_calculation": ["The learned potential PET-OMat, finite-difference Hessian to precondition DFT's relaxation, 2 runs (2 atoms): 1 to 2 s each on 4 vCPUs (AMD EPYC).", "VASP, vdW-DF2 relaxation in a fixed cell for the elastic constants, 2 runs (2 atoms, 7×7×7 k-mesh, 1 step): 68 to 69 s each on 16 vCPUs (AMD EPYC).", "Together these used 37 vCPU-minutes."]}}